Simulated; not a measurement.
{"formula": "K2FeCr2O8·2H2O", "space_group": "P-1", "property": "magnetic ground state among collinear orders", "method": {"name": "r²SCAN+U (U = 2.5 eV on Fe and 1 eV on Cr)", "program": "dft", "known_error": "On oxides and halides with a U in our tests, it told rightly whether a magnet has a net moment or is an antiferromagnet in 158 of 184, missed measured ordered moments by 0.3 μB on average, and gave an order to 10 of 11 that really have none. Its competing phases and elements may have used any of our builds. Put on one zero, their energies agreed within 0.13 meV per atom in nine of ten, but about one magnetic run in fifty ended in another state."}, "notes": ["The moments are spins alone, and a site's is that within a sphere whose radius is about 0.4 of its atom's shortest bond.", "In our tests on oxides, the gap in r²SCAN with a U missed measured ones by 0.5 eV on average, and was about as often too wide as too narrow."], "caution": "Some of these results are doubtful; see the notes after them.", "structure": {"cell": {"a": 5.649, "b": 6.38, "c": 7.371, "alpha": 109.72, "beta": 96.99, "gamma": 105.29}, "sites": [["K", "2i", 0.2763, 0.6695, 0.2657], ["Fe", "1a", 0, 0, 0], ["Cr", "2i", 0.3637, 0.6992, 0.7743], ["O", "2i", 0.041, 0.0054, 0.2983], ["O", "2i", 0.1494, 0.7303, 0.9109], ["O", "2i", 0.2714, 0.4316, 0.6085], ["O", "2i", 0.3618, 0.2508, 0.0834], ["O", "2i", 0.393, 0.8865, 0.6665], ["H", "2i", 0.127, 0.9996, 0.6791], ["H", "2i", 0.1492, 0.1578, 0.3997]], "relaxed_in": "r²SCAN+U (U = 2.5 eV on Fe and 1 eV on Cr)", "starting_structure": "a calculated one from the Open Quantum Materials Database"}, "values": {"magnetic_order": "ferromagnetic", "kind_of_order_is_decided_in_this_method": false, "net_moment_μB_per_formula_unit": 4.0, "magnetisation_T": 0.2, "site_moments_μB": {"Fe": 3.45, "Cr": 0.03}, "list_of_orders": [{"order": "spins opposed in none of the Fe–Fe pairs at 5.65 Å, none at 6.38 Å and all at 7.37 Å", "energy_meV_per_magnetic_atom": -0.1}, {"order": "spins opposed in none of the Fe–Fe pairs at 5.65 Å, all at 6.38 Å and all at 7.37 Å", "energy_meV_per_magnetic_atom": 0.0}, {"order": "spins opposed in none of the Fe–Fe pairs at 5.65 Å, all at 6.38 Å and none at 7.37 Å", "energy_meV_per_magnetic_atom": 0.0}, {"order": "parallel spins", "energy_meV_per_magnetic_atom": 0}, {"order": "spins opposed in all of the Fe–Fe pairs at 5.65 Å, none at 6.38 Å and all at 7.37 Å", "energy_meV_per_magnetic_atom": 2.4}]}, "ground_state": {"method": "r²SCAN+U", "program": "dft", "energy_above_hull_meV_per_atom": 22}, "notes_on_the_results": {"notes": ["By their coarse meshes of k-points, the list's energies can be several meV off.", "The magnetic order is undecided, since the lowest states are too close to rank with confidence. One of them has opposed spins and no net moment, and the values are for another.", "No state is clearly lower than this one, of those found from ten collinear starts. The list's distances and energies, per Fe, are from rougher runs with fewer k-points, on the structure relaxed from parallel spins. With the full k-points, and relaxed only where that promised a gain, the best other state lies 0.1 meV per Fe lower. That is so slight that parallel spins are shown by convention. The list leaves out further states, from +1.2 up.", "The electrons with a U may settle in several states, and this is the lowest that a search found in this cell."]}}